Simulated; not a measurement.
{"formula": "MgNb2O6", "space_group": "Pbcn", "property": "vacancy", "of": {"defect": "O vacancy", "site": ["O", "8d", 0.0958, 0.3948, 0.0714], "charge": 0}, "method": {"name": "r²SCAN supercell, relaxed in a fixed cell", "program": "dft", "known_error": "In 25 pure metals the vacancy's energy was 0.3 eV from the measured one on average and up to 1.1 eV off, and O's in twelve oxides 0.8 eV and up to 1.9; no alloy or metallic compound was checked, and of magnetic compounds only two oxides, whose O vacancies were 0.3 and 0.9 eV too high."}, "notes": ["It is in a supercell of 144 atoms that repeats every 11.4 Å.", "In the compound the chemical potential of O is at most its element's, and wherever it is lower, the vacancy costs less by as much.", "Only the neutral defect was calculated, though in a crystal with a gap a charged one may cost less.", "An element's sites are numbered in the order in which the structure lists them.", "The remaining notes are on the crystal's structure and ground state.", "In a wide-gap oxide of Ti, V, Nb, Ta, Mo or W, the gap in r²SCAN is typically 0 to 15% below the measured edge of absorption, by our tests."], "structure": {"cell": {"a": 14.218, "b": 5.716, "c": 5.028}, "sites": [["Mg", "4c", 0, 0.1655, 0.25], ["Nb", "8d", 0.1597, 0.3161, 0.748], ["O", "8d", 0.0793, 0.1154, 0.5904], ["O", "8d", 0.0958, 0.3948, 0.0714], ["O", "8d", 0.2444, 0.375, 0.4202]], "relaxed_in": "r²SCAN", "starting_structure": "a measured one from the Crystallography Open Database"}, "values": {"formation_energy_with_its_atom_put_in_its_element_eV": 6.03, "the_same_with_no_atom_moved_eV": 6.26, "element_as": "O₂ molecules", "change_of_net_moment_muB": 0.0}, "ground_state": {"method": "r²SCAN", "program": "dft", "energy_above_hull_meV_per_atom": 0, "magnetic_order": "none"}, "notes_on_the_results": {"notes": ["Of the sites that DFT relaxed, the cheapest is O2.", "Relaxing moves the nearest atoms: 2 Nb by 0.01 Å outwards on average; 1 Mg by 0.16 Å outwards.", "The crystal's gap in r²SCAN is 4.11 eV, and the vacancy leaves 2.0 electrons in it, about 2.8 eV above the valence band.", "A learned potential (PET-OMat) gave DFT its first guesses, and found no other low minimum by pushing the atoms around this vacancy. Also relaxed: O1 from its first guess, 0.23 eV higher (its largest move is Nb's 0.57 Å, its shortest new contact is Nb–Nb at 2.65 Å and its highest filled level lies about 2.8 eV above the valence band); O3, 0.27 eV higher (its largest move is Nb's 0.11 Å and its highest filled level lies about 2.9 eV above the valence band); O1 from the undistorted crystal, 0.72 eV higher (its largest move is Nb's 0.13 Å and its highest filled level lies about 3.2 eV above the valence band)."]}, "run_times": {"this_property": ["Choice of a supercell: 1 s on 16 vCPUs (AMD EPYC).", "The learned potential PET-OMat, relaxations of a supercell with a vacancy (143 atoms, 3 defect positions): 3.7 min on 16 vCPUs (Intel Xeon).", "r²SCAN relaxation in a fixed cell, 5 runs (4 k-points): from 51 s (144 atoms, 5 steps) to 1.9 min (143 atoms, 8 steps) on 16 vCPUs (AMD EPYC), summing to 8.0 min.", "r²SCAN single point, 13 runs: from 17 s (36 atoms, 64 k-points) to 4.7 min (143 atoms, 4 k-points, spin-polarised) on 16 vCPUs, summing to 20 min.", "r²SCAN single point (36 atoms, 16 k-points): 13 s on 4 vCPUs (AMD EPYC).", "Together these used 8.3 vCPU-hours.", "Its runs, timed or not, include those on the perfect crystal, but not any shared ones behind its element's energy."]}}